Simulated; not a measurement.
{"material": "amorphous Al₀.₆B₀.₄O₁.₅ on GaN", "family": "amorphous insulators on GaN and silicon carbide", "design": {"channel": "GaN", "host": "Al", "guest": "B", "share": 0.4, "nitrogen": 0}, "what": "one cell of amorphous Al₀.₆B₀.₄O₁.₅", "formula": "Al30B20O75", "method": "Quenched from the melt with the learned potential PET-MAD, which also gave the vibrations, and relaxed with its cell in r²SCAN (our DFT code). The gap with vibrations is from one snapshot, so its difference from the gap at rest is noisy. A gap is at Γ. It passes over one filled level for every 20 anions, and up to as many empty ones that are spread over fewer than ten atoms. The optical permittivity is from r²SCAN in VASP.", "check_against_measurements": {"summary": "Barriers for holes were compared with 18 photoemission values from three groups, mostly of simple oxides on GaN. A change of insulator within one group's values was 0.63 eV off, against 1.03 eV for predicting no change, but among the metal oxides alone it was hardly better than predicting no change. Barriers for electrons failed the same check (1.6 eV off, no better than no change), and oxynitrides, the interface's own dipole and the other properties are unchecked.", "properties": {"barrier for holes": {"bar": "missed, with an error in a change of 0.63 eV, where 0.5 was allowed and predicting no change gives 1.03", "least_change_taken_as_resolved": "0.65 eV"}}, "failed": {"barrier for electrons": "an error in a change of 1.63 eV, against a bar of 0.50 and 1.60 for predicting no change"}}, "known_limit": "Against 12 measured cases on GaN and SiC, ten of this method's conduction edges were within about 0.8 eV, as often high as low. MgO's was about 3 eV too low, and that of an oxide of Al and Ti 1.5 eV too high. So a change in the barrier for electrons between insulators was no better than predicting none.", "caveats": ["By our own rule, a cell is partly crystallised if its cations' strongest Bragg peak is over half a perfect crystal's. Glassy ones have 0.15 to 0.4 of it, and some lie between.", "The hybrid's gaps of these glasses can miss those of real films by about 2 eV either way. Silica's is 9.9 eV against a measured 8.9 (Afanas'ev and Stesmans, 2000), and MgO's barriers on GaN are 2.3 eV for holes and 0.1 for electrons, against a measured 1.2 and 2.8 (Supardan and colleagues, 2019)."], "quench_ps": 13.8, "partly_crystallised": false, "density_g_cm3": 2.278, "optical_permittivity_zz": 2.313, "gap_ev": {"r2scan": 4.48, "hse06": 5.629, "dielectric_dependent_pbe0": 8.232, "dielectric_dependent_pbe0_with_vibrations": 8.185}, "cations": {"Al": {"anions_around": 4.233, "median_bond_angstrom": 1.794}, "B": {"anions_around": 3.05, "median_bond_angstrom": 1.366}}, "largest_force_left_ev_angstrom": 0.029, "structure_from_learned_potential": {"lattice_angstrom": [[11.785, 0.0, 0.0], [0.0, 11.785, 0.0], [0.0, 0.0, 11.785]], "sites_fractional": [["O", 0.9578, 0.6877, 0.1966], ["O", 0.3802, 0.454, 0.0753], ["B", 0.9832, 0.2265, 0.6186], ["O", 0.0701, 0.2814, 0.5759], ["Al", 0.868, 0.2173, 0.1696], ["O", 0.524, 0.0464, 0.0958], ["O", 0.9009, 0.7675, 0.5404], ["Al", 0.6198, 0.6811, 0.144], ["Al", 0.8726, 0.0818, 0.9228], ["O", 0.6998, 0.6557, 0.789], ["O", 0.7401, 0.4659, 0.7898], ["O", 0.982, 0.9072, 0.6379], ["B", 0.629, 0.9677, 0.6199], ["Al", 0.9202, 0.9082, 0.4759], ["O", 0.5484, 0.2614, 0.8116], ["Al", 0.5306, 0.9312, 0.199], ["O", 0.662, 0.1453, 0.3749], ["B", 0.5134, 0.8095, 0.5459], ["O", 0.1825, 0.6376, 0.6497], ["Al", 0.1894, 0.0242, 0.0196], ["O", 0.0317, 0.2533, 0.2098], ["O", 0.5438, 0.7374, 0.6272], ["O", 0.19, 0.0078, 0.7074], ["Al", 0.6262, 0.2584, 0.2717], ["O", 0.8339, 0.8774, 0.3521], ["O", 0.1326, 0.6084, 0.3438], ["Al", 0.6002, 0.3951, 0.804], ["O", 0.2939, 0.1274, 0.5845], ["O", 0.6605, 0.0802, 0.6096], ["O", 0.6736, 0.9781, 0.2232], ["O", 0.9802, 0.1196, 0.6638], ["Al", 0.8205, 0.1035, 0.6385], ["Al", 0.6723, 0.0133, 0.835], ["O", 0.1856, 0.9743, 0.5106], ["O", 0.7102, 0.2045, 0.1561], ["O", 0.3921, 0.644, 0.9807], ["Al", 0.6765, 0.0689, 0.1009], ["B", 0.1237, 0.4362, 0.8573], ["O", 0.7358, 0.0168, 0.9742], ["O", 0.4412, 0.1787, 0.9661], ["Al", 0.609, 0.7711, 0.7525], ["O", 0.5429, 0.5549, 0.1735], ["B", 0.7355, 0.5624, 0.7205], ["B", 0.0236, 0.8618, 0.0413], ["O", 0.436, 0.7782, 0.4673], ["O", 0.9729, 0.716, 0.7229], ["B", 0.7927, 0.3237, 0.5404], ["O", 0.1393, 0.319, 0.8609], ["B", 0.3534, 0.196, 0.5147], ["O", 0.3379, 0.7499, 0.2994], ["Al", 0.8609, 0.6193, 0.5136], ["O", 0.3473, 0.494, 0.312], ["Al", 0.0944, 0.5101, 0.4488], ["Al", 0.0475, 0.0038, 0.7422], ["O", 0.5375, 0.4815, 0.7075], ["O", 0.0522, 0.476, 0.7764], ["O", 0.8359, 0.0317, 0.4991], ["O", 0.97, 0.9119, 0.1345], ["O", 0.8989, 0.1768, 0.0312], ["O", 0.0761, 0.3774, 0.3702], ["O", 0.8242, 0.5763, 0.0023], ["Al", 0.876, 0.6943, 0.0664], ["Al", 0.4902, 0.7578, 0.9793], ["O", 0.4642, 0.1959, 0.5041], ["O", 0.1328, 0.8903, 0.0145], ["O", 0.5615, 0.9199, 0.5413], ["Al", 0.0485, 0.5926, 0.691], ["B", 0.4274, 0.0839, 0.033], ["O", 0.754, 0.7333, 0.1653], ["O", 0.6737, 0.9103, 0.7144], ["O", 0.9639, 0.7791, 0.9873], ["B", 0.1228, 0.0197, 0.4267], ["B", 0.8029, 0.3789, 0.3482], ["O", 0.5939, 0.4553, 0.9411], ["Al", 0.2716, 0.6242, 0.283], ["Al", 0.8437, 0.7409, 0.2857], ["Al", 0.0691, 0.5942, 0.2049], ["O", 0.6945, 0.3787, 0.3224], ["O", 0.161, 0.2703, 0.0571], ["O", 0.8649, 0.2565, 0.611], ["O", 0.845, 0.3865, 0.4583], ["B", 0.2608, 0.5671, 0.6127], ["O", 0.4523, 0.9148, 0.3189], ["O", 0.3342, 0.0231, 0.052], ["Al", 0.3478, 0.4233, 0.4442], ["B", 0.2256, 0.0355, 0.6045], ["O", 0.1238, 0.1279, 0.3896], ["Al", 0.4984, 0.5349, 0.0208], ["B", 0.012, 0.368, 0.2544], ["O", 0.2082, 0.6145, 0.1447], ["O", 0.5261, 0.8027, 0.1215], ["O", 0.7902, 0.0966, 0.787], ["B", 0.9547, 0.7933, 0.6442], ["O", 0.2891, 0.2823, 0.4556], ["O", 0.1693, 0.1283, 0.9159], ["O", 0.9945, 0.5542, 0.5479], ["O", 0.8818, 0.3475, 0.2652], ["O", 0.1152, 0.0889, 0.1466], ["O", 0.1823, 0.5072, 0.9263], ["O", 0.6834, 0.3016, 0.5553], ["O", 0.5364, 0.8292, 0.8645], ["Al", 0.4467, 0.4387, 0.2104], ["Al", 0.0042, 0.0125, 0.2326], ["Al", 0.7663, 0.025, 0.3422], ["O", 0.7681, 0.5714, 0.6146], ["B", 0.1597, 0.2388, 0.9408], ["O", 0.3635, 0.5564, 0.6597], ["O", 0.5386, 0.0647, 0.8374], ["O", 0.6057, 0.654, 0.9955], ["O", 0.4649, 0.4459, 0.5237], ["O", 0.9796, 0.001, 0.869], ["O", 0.2317, 0.4942, 0.5165], ["O", 0.8221, 0.6292, 0.3759], ["Al", 0.1368, 0.2612, 0.4469], ["Al", 0.6072, 0.1835, 0.5103], ["O", 0.8801, 0.0938, 0.2625], ["O", 0.0332, 0.4568, 0.1854], ["Al", 0.2747, 0.5538, 0.0244], ["B", 0.4073, 0.8174, 0.3606], ["Al", 0.709, 0.5606, 0.9192], ["B", 0.5089, 0.1711, 0.8694], ["B", 0.1071, 0.2066, 0.1344], ["B", 0.4584, 0.4938, 0.6281], ["O", 0.4906, 0.3074, 0.2513], ["O", 0.0402, 0.9507, 0.3758]]}, "structure_after_r2scan": {"lattice_angstrom": [[11.89, -0.131, 0.178], [-0.131, 11.648, -0.041], [0.178, -0.041, 11.718]], "sites_fractional": [["O", 0.9698, 0.6876, 0.1796], ["O", 0.386, 0.4553, 0.0722], ["B", 0.9725, 0.2243, 0.6169], ["O", 0.06, 0.2828, 0.5753], ["Al", 0.8681, 0.2187, 0.1707], ["O", 0.5257, 0.0426, 0.1068], ["O", 0.8992, 0.7614, 0.5367], ["Al", 0.6307, 0.6755, 0.1451], ["Al", 0.8654, 0.0773, 0.9241], ["O", 0.699, 0.6527, 0.7786], ["O", 0.7351, 0.4615, 0.7706], ["O", 0.9726, 0.905, 0.637], ["B", 0.6163, 0.9717, 0.6232], ["Al", 0.9155, 0.9037, 0.4726], ["O", 0.5453, 0.2544, 0.8032], ["Al", 0.534, 0.9275, 0.2107], ["O", 0.6634, 0.1509, 0.3816], ["B", 0.4862, 0.8164, 0.5661], ["O", 0.1754, 0.6497, 0.6476], ["Al", 0.1974, 0.025, 0.0168], ["O", 0.0317, 0.2524, 0.2098], ["O", 0.5176, 0.7427, 0.6461], ["O", 0.1802, 0.0072, 0.7018], ["Al", 0.6274, 0.2625, 0.2773], ["O", 0.8348, 0.8707, 0.3483], ["O", 0.1329, 0.6119, 0.3403], ["Al", 0.5948, 0.3912, 0.7958], ["O", 0.2939, 0.1219, 0.5777], ["O", 0.6533, 0.0836, 0.6104], ["O", 0.6742, 0.9777, 0.2324], ["O", 0.9699, 0.117, 0.6623], ["Al", 0.8103, 0.0949, 0.6427], ["Al", 0.6632, 0.9865, 0.8478], ["O", 0.1804, 0.9703, 0.5037], ["O", 0.7116, 0.2065, 0.1615], ["O", 0.4097, 0.6487, 0.9772], ["Al", 0.678, 0.0685, 0.1091], ["B", 0.1346, 0.4408, 0.856], ["O", 0.7323, 0.009, 0.983], ["O", 0.4548, 0.1754, 0.9735], ["Al", 0.6155, 0.7704, 0.7464], ["O", 0.5492, 0.5499, 0.1712], ["B", 0.7284, 0.56, 0.7044], ["B", 0.0225, 0.8663, 0.0316], ["O", 0.4114, 0.7822, 0.4867], ["O", 0.9602, 0.7125, 0.7228], ["B", 0.7871, 0.325, 0.5454], ["O", 0.1517, 0.3228, 0.8579], ["B", 0.3511, 0.2003, 0.514], ["O", 0.3425, 0.749, 0.305], ["Al", 0.8644, 0.6108, 0.5062], ["O", 0.3485, 0.494, 0.3115], ["Al", 0.0944, 0.5143, 0.448], ["Al", 0.0389, 0.0034, 0.7391], ["O", 0.52, 0.4855, 0.7196], ["O", 0.0593, 0.4795, 0.7808], ["O", 0.8279, 0.0244, 0.4994], ["O", 0.9678, 0.9142, 0.1278], ["O", 0.8945, 0.1759, 0.0312], ["O", 0.077, 0.3796, 0.3698], ["O", 0.8337, 0.5712, 0.9831], ["Al", 0.8845, 0.6881, 0.0537], ["Al", 0.5131, 0.7605, 0.9838], ["O", 0.4617, 0.2084, 0.5035], ["O", 0.1337, 0.8922, 0.008], ["O", 0.5317, 0.929, 0.5606], ["Al", 0.0449, 0.595, 0.6941], ["B", 0.4341, 0.0803, 0.0409], ["O", 0.7662, 0.7224, 0.1609], ["O", 0.6759, 0.9062, 0.6993], ["O", 0.9623, 0.7849, 0.9736], ["B", 0.1196, 0.0192, 0.4229], ["B", 0.8045, 0.3831, 0.351], ["O", 0.6008, 0.4504, 0.9359], ["Al", 0.2741, 0.6237, 0.2828], ["Al", 0.8575, 0.7362, 0.2767], ["Al", 0.0776, 0.5952, 0.1985], ["O", 0.6974, 0.3849, 0.3255], ["O", 0.1619, 0.2767, 0.0552], ["O", 0.8548, 0.2515, 0.6109], ["O", 0.8434, 0.3878, 0.4626], ["B", 0.253, 0.5757, 0.6154], ["O", 0.4577, 0.9129, 0.3344], ["O", 0.339, 0.0189, 0.055], ["Al", 0.3469, 0.4303, 0.4483], ["B", 0.2201, 0.0325, 0.5982], ["O", 0.1242, 0.1296, 0.3899], ["Al", 0.5081, 0.533, 0.0174], ["B", 0.0142, 0.3686, 0.2546], ["O", 0.2194, 0.616, 0.1426], ["O", 0.5394, 0.7985, 0.1292], ["O", 0.7817, 0.0788, 0.7919], ["B", 0.9466, 0.7894, 0.6424], ["O", 0.2858, 0.2877, 0.4608], ["O", 0.1885, 0.1322, 0.915], ["O", 0.9933, 0.5509, 0.5515], ["O", 0.8842, 0.3499, 0.2676], ["O", 0.1176, 0.0904, 0.1427], ["O", 0.1952, 0.5143, 0.9221], ["O", 0.6771, 0.3105, 0.5639], ["O", 0.5805, 0.8399, 0.877], ["Al", 0.4478, 0.4365, 0.2085], ["Al", 0.0017, 0.014, 0.2283], ["Al", 0.766, 0.0255, 0.3475], ["O", 0.7532, 0.5736, 0.5957], ["B", 0.1705, 0.2427, 0.9386], ["O", 0.3479, 0.5582, 0.6712], ["O", 0.5388, 0.0555, 0.8373], ["O", 0.6196, 0.6518, 0.9943], ["O", 0.4586, 0.4604, 0.5298], ["O", 0.9797, 0.0065, 0.8717], ["O", 0.2291, 0.5035, 0.5155], ["O", 0.8476, 0.6181, 0.364], ["Al", 0.1344, 0.2641, 0.448], ["Al", 0.602, 0.19, 0.5164], ["O", 0.8791, 0.0943, 0.2639], ["O", 0.0394, 0.4563, 0.183], ["Al", 0.2876, 0.5583, 0.0198], ["B", 0.4023, 0.8177, 0.3748], ["Al", 0.7161, 0.5553, 0.9078], ["B", 0.5128, 0.1642, 0.8687], ["B", 0.1085, 0.2088, 0.1322], ["B", 0.4452, 0.5008, 0.6383], ["O", 0.4937, 0.3075, 0.2523], ["O", 0.0361, 0.9513, 0.3711]]}, "run_times": ["r²SCAN and HSE06 on the channel's crystal in our DFT code (4 atoms): 11 s on 16 vCPUs (Intel Xeon).", "melt, quench and vibrations of the glass with PET-MAD, 6 runs (125 atoms): 1,230 to 2,895 s each on 4 vCPUs (AMD EPYC, Intel Xeon).", "r²SCAN relaxation of the glass in our DFT code, 6 runs (125 atoms): 151 to 278 s each on 16 vCPUs (AMD EPYC).", "levels of the glass in our DFT code, once with HSE06 and twice with dielectric-dependent PBE0, 6 runs (125 atoms): 172 to 465 s each on 16 vCPUs (AMD EPYC, Intel Xeon).", "melt and quench of the insulator on the channel with PET-MAD, 10 runs (307 atoms): 776 to 2,250 s each on 16 vCPUs (AMD EPYC, Intel Xeon).", "r²SCAN relaxation of the stack in our DFT code, 10 runs (397 atoms): 310 to 923 s each on 16 vCPUs (AMD EPYC)."]}